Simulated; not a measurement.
{"formula": "CsLiTiF6", "space_group": "Pbcn", "property": "relaxed structure and formation energy", "method": {"name": "r²SCAN", "program": "dft", "known_error": "On oxides and halides in our tests, it missed measured formation enthalpies by 0.07 eV per atom and volumes by 1% on average. Its competing phases and elements may have used any of our builds. Put on one zero, their energies agreed within 0.13 meV per atom in nine of ten, but about one magnetic run in fifty ended in another state."}, "notes": ["A learned potential took the relaxation's first steps, and DFT finished it. No distortion of lower symmetry was looked for, except any that an order of spins or orbitals brings, so the crystal may be unstable against one.", "The hull is built from a list of measured and predicted phases of these elements, in the same method. Most of those were relaxed by a learned potential and then loosely by DFT, which in a few left the potential's cell as it was.", "In our tests the cohesive energies of 22 transition metals missed by 0.4 eV per atom on average, and a compound carries its elements' errors in proportion.", "A label such as Cs1 counts that element's sites, in the structure's order.", "The formation energy is relative to bcc Cs, bcc Li, ω-Ti (lower in r²SCAN than its usual form) and F₂ molecules.", "Our list of phases has no other structure of this formula, so none was compared.", "The gap of a halide in r²SCAN is typically 25 to 35% too narrow, by our tests."], "values": {"formation_energy_eV_per_atom": -3.532, "energy_above_hull_meV_per_atom": 0, "cohesive_energy_eV_per_atom": 4.89, "band_gap_eV": 5.48, "gap_is_direct": true, "least_direct_gap_eV": 5.48, "density_g_per_cm3": 3.57, "volume_Å3_per_atom": 15.58, "magnetic_order": "none", "dimensions_of_bonding": 3, "is_polar": false, "nearest_neighbours_Å": {"Ti–F": 1.84, "Li–F": 1.88, "Cs–F": 2.97}, "neighbours": {"Cs1": "16 F at 3.10 to 3.79 Å [2 more F at 4.27 Å]", "Cs2": "14 F at 2.97 to 3.54 Å", "Li": "5 F at 1.88 to 2.13 Å [distorted LiF₅ square pyramid]", "Ti": "6 F at 1.84 to 1.89 Å [TiF₆ octahedron, angles 83 to 94°]", "F1 and F4": "1 Li at 1.88 to 1.94 Å, 1 Ti at 1.88 to 1.89 Å and 2 Cs at 3.14 to 3.52 Å", "F2": "1 Ti at 1.84 Å and 3 Cs (1 at 3.09, 1 at 3.27 and 1 at 3.45 Å)", "F3 and F5": "1 Ti at 1.86 to 1.89 Å, 1 Li at 1.98 to 2.13 Å and 2 Cs at 2.97 to 3.19 Å", "F6": "1 Ti at 1.88 Å, 1 Li at 1.92 Å and 4 Cs at 3.45 to 3.79 Å"}, "shortest_distances_of_other_pairs_Å": {"Li–Ti": 3.03, "Cs–Li": 3.84, "Cs–Ti": 3.92}, "lowest_mixture_of_other_formulas": [{"formula": "Cs2TiF6", "space_group": "P-3m1", "share_of_atoms": 0.5, "formation_energy_eV_per_atom": -3.55}, {"formula": "Li2TiF6", "space_group": "P4_2/mnm", "share_of_atoms": 0.5, "formation_energy_eV_per_atom": -3.507, "structure_is_from": "the Materials Project"}], "energy_above_that_mixture_meV_per_atom": -3}, "measured": ["Measured at 295 K: a = 9.251 Å, b = 11.920 Å and c = 10.271 Å (Popov et al., Russian Journal of Coordination Chemistry, 2002; COD 1567264). The relaxed volume is 1.0% smaller. In the measured cell, the relaxed fractional coordinates put every atom within 0.08 Å of its measured place.", "Measured: volume 15.73 Å³/atom (295 K, diffraction)."], "structure": {"cell": {"a": 9.207, "b": 11.963, "c": 10.184}, "sites": [["Cs", "4c", 0, 0.1263, 0.25], ["Cs", "4c", 0, 0.696, 0.25], ["Li", "8d", 0.1818, 0.388, 0.0746], ["Ti", "8d", 0.2242, 0.3926, 0.4301], ["F", "8d", 0.0207, 0.3728, 0.4376], ["F", "8d", 0.0764, 0.0984, 0.9197], ["F", "8d", 0.206, 0.4578, 0.8832], ["F", "8d", 0.2177, 0.3427, 0.2551], ["F", "8d", 0.2237, 0.4517, 0.6021], ["F", "8d", 0.2427, 0.248, 0.5005]], "relaxed_in": "r²SCAN", "before_relaxation": {"source": "a measured one from the Crystallography Open Database", "space_group": "Pbcn", "cell": {"a": 9.251, "b": 11.92, "c": 10.271}, "sites": [["Cs", "4c", 0, 0.1236, 0.25], ["Cs", "4c", 0, 0.6947, 0.25], ["Li", "8d", 0.1775, 0.3858, 0.0761], ["Ti", "8d", 0.2231, 0.3912, 0.4284], ["F", "8d", 0.0225, 0.3703, 0.4345], ["F", "8d", 0.0804, 0.0988, 0.9176], ["F", "8d", 0.2036, 0.4617, 0.878], ["F", "8d", 0.2166, 0.339, 0.2566], ["F", "8d", 0.2246, 0.4524, 0.596], ["F", "8d", 0.242, 0.2473, 0.498]]}}, "notes_on_the_results": {"notes": ["Through its 5 F, Li shares an edge with 1 Ti, and corners with 3 Ti. Through its 6 F, Ti shares an edge with 1 Li, and corners with 3 Li. That count leaves out Cs.", "The relaxed crystal is itself among the listed phases, and the Materials Project or the COD lists a sample in its space group.", "No moments survive from a start with parallel spins.", "The band gap is direct, at a point near k = (0.39, 0, 0). The valence bands are as high at the zone-boundary point k = (0.5, 0.5, 0), to within 0.01 eV. The conduction bands are as low at Γ, to within 0.01 eV. Here k is in the reciprocal axes of the conventional cell."]}, "run_times": {"relaxation_and_ground_state": ["The learned potential PET-MAD, first guess at the structure, which DFT may not use (72 atoms): 18 s on 4 vCPUs (AMD EPYC).", "r²SCAN single point, 2 runs (72 atoms): 33 s (36 k-points) and 44 s (12 k-points, spin-polarised) on 16 vCPUs (Intel Xeon).", "r²SCAN relaxation (72 atoms, 12 k-points, 5 steps): 37 s on 16 vCPUs (Intel Xeon).", "r²SCAN single point with band energies, 3 runs (72 atoms, 12 k-points): from 39 s (bands at 7 k-points) to 77 s (bands at 28 k-points) on 16 vCPUs, summing to 3.1 min.", "Together these used 81 vCPU-minutes."]}}